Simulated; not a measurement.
{"formula": "Dy3Au3Sb4", "space_group": "I-43d", "property": "Mössbauer parameters", "of": {"nucleus": "121Sb"}, "method": {"name": "r²SCAN", "program": "our DFT code", "known_error": "In our tests its isomer shifts missed 16 measured ones by 0.5 mm/s on average, and its quadrupole couplings missed 83 measured ones of various elements, three of them Sb's, by 10% in the median."}, "notes": ["The parameters are for atoms at rest. Velocities are for the γ ray of 37.13 keV. The coupling is eQVzz, for the ground level's tabulated quadrupole moment Q of −543 mb (Stone, IAEA, INDC(NDS)-0833, 2021).", "The isomer shift is against InSb, from the density at the nucleus by a straight line that is fitted to the measured shifts of 16 sites. In our tests that line put InSb itself at +0.47 mm/s, and not at zero. How well it ranks similar crystals hasn't been tested. Any hyperfine field from the 4f moments of Dy is left out.", "Spin–orbit coupling is left out, which can move the gradients at and beside Au and Sb. In our tests it moved some heavy elements' by next to nothing, and Bi's in Bi₂Se₃ by over half.", "The remaining notes are on the crystal's structure and ground state.", "Dy is calculated as trivalent, with its 4f electrons held in the core, so their moment and levels are left out. Its PAW file is pslibrary's, regenerated with an added f projector that was set by agreement with VASP.", "The ground state's values with spin–orbit coupling are our DFT code's without it, plus the changes that VASP finds in r²SCAN, since our DFT code can't add it with our PAW files that hold 4f electrons in the core."], "caution": "The crystal's structure or ground state is in some doubt; see the notes after the results.", "values": {"sites": {"Sb": {"isomer_shift_mm_per_s": 0.48, "quadrupole_coupling_mm_per_s": 9.71, "Vzz_1e21_V_per_m2": -22.1, "asymmetry": 0, "Vzz_axis": "along ⟨111⟩"}}}, "structure": {"cell": {"a": 9.878}, "sites": [["Dy", "12a", 0.375, 0, 0.25], ["Au", "12b", 0.875, 0, 0.25], ["Sb", "16c", 0.0874, 0.0874, 0.0874]], "relaxed_in": "r²SCAN", "starting_structure": "a calculated one from the Materials Project"}, "ground_state": {"method": "r²SCAN", "program": "our DFT code", "energy_above_hull_meV_per_atom": 0, "magnetic_order_without_4f_moments": "none"}, "notes_on_the_results": {"notes": ["By Löwdin's projections, Sb's valence shell holds 1.65 s and 3.79 p electrons, of which the p orbital along the axis of Vzz holds 1.39 electrons, and the two across it 1.20 each on average. These counts move charge from anions to cations, so they compare only between sites with like neighbours, and to about 0.03 electron. In our tests an imbalance of under 0.2 electron followed the gradient poorly. In a few test crystals an s electron was worth about −19 mm/s of shift, and a p electron +1.", "The remaining notes are on the crystal's structure and ground state.", "Without spin–orbit coupling, a narrow gap in r²SCAN of a compound of Sb, Te, Hg or Tl can be too wide as well as too narrow."]}, "run_times": {"this_property": ["Our DFT code, r²SCAN single point with electric field gradients (20 atoms, 5×5×5 k-mesh): 33 s on 4 vCPUs (AMD EPYC).", "Our DFT code, r²SCAN single point (20 atoms, 5×5×5 k-mesh): 53 s on 4 vCPUs (AMD EPYC).", "Together these used 5.7 vCPU-minutes."]}}